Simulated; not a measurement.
{"series": "The ions of MoMe₂₋ₙClₙ, in the gas", "what_changes": "the number of Me ligands that Cl replaces, n", "about": "These values are gathered from the members' own records, and the series may have further members that aren't given here. A pair of members is compared in the methods that have both. The methods disagree on it if two put it in opposite orders, each by more than any stated margin, and it's otherwise too close to tell if one is within that margin. Signs are counted likewise. A percentage is null where the mean size is within the margin. Agreement between methods doesn't show that they're right.", "quantities": [{"quantity": "the vertical ionisation energy, in eV", "methods_and_checks": ["Single points in PySCF, in a triple-zeta basis with diffuse functions (quadruple zeta for CCSD(T)), on ωB97X-D3(BJ) structures, with a shared spin–orbit shift and, unless the value is vertical, zero-point energy. A member may never have been made. The check that follows covers only the members that are marked as within it. On 24 measured vertical ionisation energies of transition metals' compounds (d⁰ and d¹⁰ halides and oxides, metallocenes and two carbonyls), ωB97M-V is off by a mean of 0.22 eV (2.3%), which passes the limit of 5% that was set beforehand, as do its trends."], "members": [{"member": "MoMe2", "ωB97M-V": 7.38, "PBE0-D3(BJ)": 7.49, "r²SCAN-D4": 7.61, "B2GP-PLYP-D3(BJ)": 7.46, "CCSD(T)": 7.55}, {"member": "MoMeCl", "ωB97M-V": 8.1, "PBE0-D3(BJ)": 8.17, "r²SCAN-D4": 8.24, "B2GP-PLYP-D3(BJ)": 8.16, "CCSD(T)": 8.23}, {"member": "MoCl2", "ωB97M-V": 8.88, "PBE0-D3(BJ)": 8.83, "r²SCAN-D4": 8.67, "B2GP-PLYP-D3(BJ)": 8.73, "CCSD(T)": 8.78}], "agreement": {"margin": 0.05, "all methods": {"on_each_member's_sign": {"agree": 3, "disagree": 0}, "on_each_pair's_order": {"agree": 3, "disagree": 0}}, "PBE0-D3(BJ) against ωB97M-V": {"on_each_member's_sign": {"agree": 3, "disagree": 0}, "on_each_pair's_order": {"agree": 3, "disagree": 0}, "mean_difference": 0.0433, "mean_absolute_difference_as_percent_of_the_mean_size": 0.9, "mean_absolute_difference_in_changes_between_members_as_percent_of_their_mean_size": 10.7}, "r²SCAN-D4 against ωB97M-V": {"on_each_member's_sign": {"agree": 3, "disagree": 0}, "on_each_pair's_order": {"agree": 3, "disagree": 0}, "mean_difference": 0.0533, "mean_absolute_difference_as_percent_of_the_mean_size": 2.4, "mean_absolute_difference_in_changes_between_members_as_percent_of_their_mean_size": 29.3}, "B2GP-PLYP-D3(BJ) against ωB97M-V": {"on_each_member's_sign": {"agree": 3, "disagree": 0}, "on_each_pair's_order": {"agree": 3, "disagree": 0}, "mean_difference": -0.00333, "mean_absolute_difference_as_percent_of_the_mean_size": 1.2, "mean_absolute_difference_in_changes_between_members_as_percent_of_their_mean_size": 15.3}, "CCSD(T) against ωB97M-V": {"on_each_member's_sign": {"agree": 3, "disagree": 0}, "on_each_pair's_order": {"agree": 3, "disagree": 0}, "mean_difference": 0.0667, "mean_absolute_difference_as_percent_of_the_mean_size": 1.6, "mean_absolute_difference_in_changes_between_members_as_percent_of_their_mean_size": 18.0}}}, {"quantity": "the adiabatic ionisation energy, in eV", "methods_and_checks": ["Single points in PySCF, in a triple-zeta basis with diffuse functions (quadruple zeta for CCSD(T)), on ωB97X-D3(BJ) structures, with a shared spin–orbit shift and, unless the value is vertical, zero-point energy. A member may never have been made. Each ion has the lowest form that any start reached. Other isomers weren't searched for, and may lie lower. The check that follows covers only the members that are marked as within it. On 23 measured adiabatic ionisation energies of transition metals' compounds (small oxides, carbonyls, Cp compounds and three monofluorides), ωB97M-V is off by a mean of 0.22 eV (2.9%), which passes the limit of 5% that was set beforehand, as do its trends."], "members": [{"member": "MoMe2", "ωB97M-V": 7.31, "PBE0-D3(BJ)": 7.4, "r²SCAN-D4": 7.53, "B2GP-PLYP-D3(BJ)": 7.38, "CCSD(T)": 7.49}, {"member": "MoMeCl", "ωB97M-V": 7.97, "PBE0-D3(BJ)": 8.02, "r²SCAN-D4": 8.08, "B2GP-PLYP-D3(BJ)": 8.01, "CCSD(T)": 8.09}, {"member": "MoCl2", "ωB97M-V": 8.69, "PBE0-D3(BJ)": 8.64, "r²SCAN-D4": 8.52, "B2GP-PLYP-D3(BJ)": 8.56, "CCSD(T)": 8.62}], "agreement": {"margin": 0.05, "all methods": {"on_each_member's_sign": {"agree": 3, "disagree": 0}, "on_each_pair's_order": {"agree": 3, "disagree": 0}}, "PBE0-D3(BJ) against ωB97M-V": {"on_each_member's_sign": {"agree": 3, "disagree": 0}, "on_each_pair's_order": {"agree": 3, "disagree": 0}, "mean_difference": 0.03, "mean_absolute_difference_as_percent_of_the_mean_size": 0.8, "mean_absolute_difference_in_changes_between_members_as_percent_of_their_mean_size": 10.1}, "r²SCAN-D4 against ωB97M-V": {"on_each_member's_sign": {"agree": 3, "disagree": 0}, "on_each_pair's_order": {"agree": 3, "disagree": 0}, "mean_difference": 0.0533, "mean_absolute_difference_as_percent_of_the_mean_size": 2.1, "mean_absolute_difference_in_changes_between_members_as_percent_of_their_mean_size": 28.3}, "B2GP-PLYP-D3(BJ) against ωB97M-V": {"on_each_member's_sign": {"agree": 3, "disagree": 0}, "on_each_pair's_order": {"agree": 3, "disagree": 0}, "mean_difference": -0.00667, "mean_absolute_difference_as_percent_of_the_mean_size": 1.0, "mean_absolute_difference_in_changes_between_members_as_percent_of_their_mean_size": 14.5}, "CCSD(T) against ωB97M-V": {"on_each_member's_sign": {"agree": 3, "disagree": 0}, "on_each_pair's_order": {"agree": 3, "disagree": 0}, "mean_difference": 0.0767, "mean_absolute_difference_as_percent_of_the_mean_size": 1.5, "mean_absolute_difference_in_changes_between_members_as_percent_of_their_mean_size": 18.1}}}, {"quantity": "the adiabatic electron affinity, in eV", "methods_and_checks": ["Single points in PySCF, in a triple-zeta basis with diffuse functions (quadruple zeta for CCSD(T)), on ωB97X-D3(BJ) structures, with a shared spin–orbit shift and, unless the value is vertical, zero-point energy. A member may never have been made. Each ion has the lowest form that any start reached. Other isomers weren't searched for, and may lie lower. The check that follows covers only the members that are marked as within it. On 36 measured adiabatic electron affinities of transition metals' compounds (mostly oxides and carbonyls, with only two halides), ωB97M-V is off by a mean of 0.20 eV (9.8%), which passes the limit of 12% that was set beforehand, as do its trends."], "members": [{"member": "MoMe2", "note": "The methods disagree on the spin of MoMe2⁻: the quartet is lower in ωB97M-V, by up to 0.02 eV. The relaxed MoMe2⁻ is taken as the sextet in every method.", "ωB97M-V": 0.53, "PBE0-D3(BJ)": 0.47, "r²SCAN-D4": 0.36, "B2GP-PLYP-D3(BJ)": 0.48, "CCSD(T)": 0.65}, {"member": "MoMeCl", "ωB97M-V": 1.48, "PBE0-D3(BJ)": 1.48, "r²SCAN-D4": 1.42, "B2GP-PLYP-D3(BJ)": 1.47, "CCSD(T)": 1.6}, {"member": "MoCl2", "ωB97M-V": 2.35, "PBE0-D3(BJ)": 2.38, "r²SCAN-D4": 2.34, "B2GP-PLYP-D3(BJ)": 2.36, "CCSD(T)": 2.45}], "agreement": {"margin": 0.05, "all methods": {"on_each_member's_sign": {"agree": 3, "disagree": 0}, "on_each_pair's_order": {"agree": 3, "disagree": 0}}, "PBE0-D3(BJ) against ωB97M-V": {"on_each_member's_sign": {"agree": 3, "disagree": 0}, "on_each_pair's_order": {"agree": 3, "disagree": 0}, "mean_difference": -0.01, "mean_absolute_difference_as_percent_of_the_mean_size": 2.1, "mean_absolute_difference_in_changes_between_members_as_percent_of_their_mean_size": 4.9}, "r²SCAN-D4 against ωB97M-V": {"on_each_member's_sign": {"agree": 3, "disagree": 0}, "on_each_pair's_order": {"agree": 3, "disagree": 0}, "mean_difference": -0.08, "mean_absolute_difference_as_percent_of_the_mean_size": 5.5, "mean_absolute_difference_in_changes_between_members_as_percent_of_their_mean_size": 8.8}, "B2GP-PLYP-D3(BJ) against ωB97M-V": {"on_each_member's_sign": {"agree": 3, "disagree": 0}, "on_each_pair's_order": {"agree": 3, "disagree": 0}, "mean_difference": -0.0167, "mean_absolute_difference_as_percent_of_the_mean_size": 1.6, "mean_absolute_difference_in_changes_between_members_as_percent_of_their_mean_size": 3.3}, "CCSD(T) against ωB97M-V": {"on_each_member's_sign": {"agree": 3, "disagree": 0}, "on_each_pair's_order": {"agree": 3, "disagree": 0}, "mean_difference": 0.113, "mean_absolute_difference_as_percent_of_the_mean_size": 7.8, "mean_absolute_difference_in_changes_between_members_as_percent_of_their_mean_size": 1.1}}}, {"quantity": "the peak of the total cross section for ionisation by electrons, in Å²", "methods_and_checks": ["The binary-encounter-Bethe (BEB) model, on PySCF's Hartree–Fock orbitals with its threshold moved to DFT's ionisation energy, or on G₀W₀'s levels from ωB97X-D3(BJ). Both have core potentials beyond Ne. On 1 measured peak cross section of a transition metal's compound, BEB on Hartree–Fock's levels is off by 0.30 Å² (2.0%), but that is too few to judge."], "members": [{"member": "MoMe2", "BEB on Hartree–Fock's levels": 12.1, "BEB on G₀W₀'s levels": 14.1}, {"member": "MoMeCl", "BEB on Hartree–Fock's levels": 11.6, "BEB on G₀W₀'s levels": 13.4}, {"member": "MoCl2", "BEB on Hartree–Fock's levels": 11.1, "BEB on G₀W₀'s levels": 12.7}], "agreement": {"BEB on G₀W₀'s levels against BEB on Hartree–Fock's levels": {"on_each_member's_sign": {"agree": 3, "disagree": 0}, "on_each_pair's_order": {"agree": 3, "disagree": 0}, "mean_difference": 1.8, "mean_absolute_difference_as_percent_of_the_mean_size": 15.5, "mean_absolute_difference_in_changes_between_members_as_percent_of_their_mean_size": 40.0}}}, {"quantity": "the mean static electronic polarisability, in Å³", "methods_and_checks": ["ωB97M-V without its VV10 term, in PySCF, with all electrons in x2c-TZVPPall and diffuse functions. The polarisability is the electronic part alone, from the dipole in small static fields. The check that follows covers only the members that are marked as within it. On 16 measured polarisabilities (of hydrides, halides, three metallocenes and OsO4), ωB97M-V is off by a mean of 0.31 Å³ (3.6%), which passes the limit of 6% that was set beforehand, as do its trends."], "members": [{"member": "MoMe2", "ωB97M-V": 12.5}, {"member": "MoMeCl", "ωB97M-V": 11.5}, {"member": "MoCl2", "ωB97M-V": 10.7}]}]}